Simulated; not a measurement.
{"formula": "Ca2PbNpO6", "space_group": "R3", "property": "band gap", "method": {"name": "HSE06, without phonons or spin–orbit coupling", "program": "dft", "known_error": "We have no test on such magnets, and in our tests on four magnetic dioxides of actinides HSE06 missed the measured gap by 0.3 eV on average."}, "notes": ["Whether the gap is direct is judged in the zone of the magnetic cell, which is twice as large as the crystal's primitive cell and folds its bands.", "Spin–orbit coupling, which is left out, splits a partly filled f shell, and may change this gap markedly.", "The remaining notes are on the crystal's structure and ground state.", "A partly filled 5f shell has several states in r²SCAN, and a calculation can end in one that is up to 0.1 eV per atom above the lowest, with another gap and another ranking of the magnetic orders.", "The ground state's moments on neptunium are the spins alone, without the orbital moments that spin–orbit coupling brings. The real moments on neptunium, and their order, may be quite different, or they may vanish.", "r²SCAN puts the filled 5f levels of neptunium too high and the empty ones too low, so the real gap may be much wider than r²SCAN's, as it was by 1.5 to 2 eV in our tests of three dioxides.", "r²SCAN can choose the wrong magnetic order, or give one to a crystal that really has none."], "caution": "The crystal's structure or ground state is in some doubt; see the notes after the results.", "values": {"band_gap_eV": 3.17, "gap_type": "direct", "least_direct_gap_eV": 3.17, "band_gap_with_spin_orbit_eV": null}, "structure": {"cell": {"a": 5.889, "c": 15.561}, "sites": [["Ca", "3a", 0, 0, 0], ["Ca", "3a", 0, 0, 0.4854], ["Pb", "3a", 0, 0, 0.2145], ["Np", "3a", 0, 0, 0.695], ["O", "9b", 0.0096, 0.7328, 0.6096], ["O", "9b", 0.0156, 0.3727, 0.4273]], "relaxed_in": "r²SCAN", "starting_structure": "a calculated one from the Alexandria database"}, "ground_state": {"method": "r²SCAN", "program": "dft", "energy_above_hull_meV_per_atom": 64, "band_gap_eV": 2.14, "band_gap_with_spin_orbit_eV": 1.74, "magnetic_order": "antiferromagnetic", "kind_of_order_is_decided_in_this_method": false}, "notes_on_the_results": {"notes": ["HSE06 with spin–orbit coupling isn't set up here for magnets. The change that the coupling makes in r²SCAN would leave a gap of 2.77 eV, but what it does to this partly filled shell there needn't hold in HSE06.", "The remaining notes are on the crystal's structure and ground state.", "The magnetic order is undecided, since the lowest states are too close to rank with confidence.", "The gap depends on the order: in r²SCAN and on the same k-points, another state, with a net moment of 1.0 μB per formula unit, has a gap that is 0.07 eV narrower."]}, "run_times": {"this_property": ["HSE06 single point with band energies, 2 runs (20 atoms, 24 k-points, bands at 6 k-points, spin-polarised): 11 to 14 min each on 16 vCPUs (Intel Xeon).", "PBEsol+U single point, 2 runs (20 atoms, 12 k-points, spin-polarised): 87 to 96 s each on 4 vCPUs (Intel Xeon).", "PBEsol+U search for the lowest filling of the orbitals (20 atoms, 12 k-points, spin-polarised, light settings): 50 s on 4 vCPUs (Intel Xeon).", "Together these used 6.8 vCPU-hours."]}}